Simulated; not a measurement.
{"formula": "SrLaAl", "space_group": "P6_3/mmc", "property": "Bader charges", "method": {"name": "r²SCAN, with Bader's analysis of the density", "program": "our DFT code", "known_error": "In our tests on over 100 crystals, our DFT code's and VASP's mean charges of an element differed by 0.01 e in the median, and by about 0.3 e at most, in perchlorates, where our DFT code's match a calculation with all the electrons."}, "notes": ["A Bader charge is not an oxidation state: in a salt it's usually smaller, and in an alloy it also counts how the atoms share the space.", "Our own script averages the atoms' charges, and gives any maximum of the density on a bond between two like atoms of a non-metal or metalloid to those atoms.", "Electrons between the atoms, as in an electride, count as an atom's unless the density has a maximum there."], "values": {"mean_charges_e": {"Sr": 1.12, "La": 0.92, "Al": -2.04}, "mean_basin_volumes_Å3": {"Sr": 22.5, "La": 30.6, "Al": 45.2}}, "structure": {"cell": {"a": 5.583, "c": 7.282}, "sites": [["Sr", "2a", 0, 0, 0], ["La", "2c", "1/3", "2/3", 0.25], ["Al", "2d", "1/3", "2/3", 0.75]], "relaxed_in": "r²SCAN", "starting_structure": "a calculated one from the Alexandria database"}, "ground_state": {"method": "r²SCAN", "program": "our DFT code", "energy_above_hull_meV_per_atom": 72, "magnetic_order": "none"}, "run_times": {"this_property": ["Our DFT code, r²SCAN single point with Bader charges (6 atoms, 567 k-points): 20 s on 4 vCPUs (Intel Xeon)."]}}